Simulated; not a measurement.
{"formula": "TaVSb4", "space_group": "Cm", "property": "Bader charges", "method": {"name": "r²SCAN, with Bader's analysis of the density", "program": "our DFT code", "known_error": "In our tests on over 100 crystals, our DFT code's and VASP's mean charges of an element differed by 0.01 e in the median, and by about 0.3 e at most, in perchlorates, where our DFT code's match a calculation with all the electrons."}, "notes": ["Sites are numbered by element in the order of the structure's list, and are given only where an element's atoms differ by 0.05 e or more.", "A Bader charge is not an oxidation state: in a salt it's usually smaller, and in an alloy it also counts how the atoms share the space.", "Our own script averages the atoms' charges, and gives any maximum of the density on a bond between two like atoms of a non-metal or metalloid to those atoms.", "Electrons between the atoms, as in an electride, count as an atom's unless the density has a maximum there.", "The values leave out spin–orbit coupling."], "caution": "The crystal's structure or ground state is in some doubt; see the notes after the results.", "values": {"mean_charges_e": {"Ta": 0.96, "V": 0.91, "Sb": -0.47}, "charges_of_unlike_sites_e": {"Sb1": -0.34, "Sb2": -0.58, "Sb3": -0.62, "Sb4": -0.33}, "mean_basin_volumes_Å3": {"Ta": 16.3, "V": 11.9, "Sb": 25.7}}, "structure": {"cell": {"a": 10.162, "b": 3.648, "c": 8.219, "beta": 120.67}, "sites": [["Ta", "2a", 0, 0, 0], ["V", "2a", 0.3004, 0, 0.3782], ["Sb", "2a", 0.2957, 0, 0.7192], ["Sb", "2a", 0.5585, 0, 0.3037], ["Sb", "2a", 0.7487, 0, 0.0854], ["Sb", "2a", 0.993, 0, 0.6416]], "relaxed_in": "r²SCAN", "starting_structure": "a calculated one from the Open Quantum Materials Database"}, "ground_state": {"method": "r²SCAN", "program": "our DFT code", "energy_above_hull_meV_per_atom": 52, "magnetic_order": "antiferromagnetic", "kind_of_order_is_decided_in_this_method": false}, "notes_on_the_results": {"notes": ["The remaining notes are on the crystal's structure and ground state.", "The magnetic order is undecided, since the lowest states are too close to rank with confidence. Only some starts reach its moments, and DFT often gives such a metal moments that the real one lacks, so this one's may not be real."]}, "run_times": {"this_property": ["Our DFT code, r²SCAN single point with Bader charges (12 atoms, 432 k-points, spin-polarised): 3.9 min on 16 vCPUs (AMD EPYC)."]}}